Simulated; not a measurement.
{"formula": "Cd2SeS", "space_group": "P-4m2", "property": "phonon spectrum", "method": {"name": "harmonic phonons by finite displacements in r²SCAN+rVV10", "program": "The DFT code for the forces and phonopy 4.13 for the interpolation, with our own scripts for the force constants and sums", "known_error": "In our tests of r²SCAN on insulators without moments, the highest optical frequency at Γ, without any longitudinal shift, was typically 1.3% from the measured one (91 crystals) and the entropy at 298 K 1.2% (62), with nine in ten within about 6 and 4%, but one soft polar mode was 30% too low."}, "notes": ["The force constants are from frozen waves at 10 distinct wavevectors, on a superlattice that is at least 16 Å across.", "The LO–TO splitting is from Born charges and ε∞ found by perturbation theory with r²SCAN.", "The optical frequencies at Γ are without the shift of the longitudinal modes.", "The sums over the modes are given whether or not the crystal survives to each temperature, and leave out anharmonicity and thermal expansion.", "An instability between the calculated wavevectors could be missed, as could a weak one to a uniform strain.", "The Debye temperature is that of a Debye spectrum with the same mean frequency, and can lie far from the usual one, which rests on the sound waves.", "The dispersion's lines are in the reciprocal axes of the conventional cell, and run from Γ up to the wave that doubles the primitive cell. A point with * is interpolated, which is least sure for the lowest branches, and can make a real mode imaginary. At ζ = 0 the longitudinal modes have their shift for that direction.", "The remaining notes are on the crystal's structure and ground state.", "The gap in r²SCAN+rVV10 is typically 20 to 30% too narrow, by our tests."], "values": {"has_imaginary_modes": false, "highest_frequency_cm-1": 289, "optical_frequencies_at_gamma_cm-1": [45, 45, 145, 177, 177, 177, 253, 253, 254], "highest_longitudinal_frequency_at_gamma_cm-1": 284, "frequencies_at_zone_boundary_cm-1": {"R": [33, 33, 36, 37, 128, 132, 178, 184, 189, 250, 261, 278], "Z": [36, 36, 46, 46, 89, 102, 179, 179, 205, 253, 253, 283], "X": [37, 42, 59, 63, 116, 116, 178, 188, 196, 251, 265, 289], "M": [42, 44, 44, 48, 145, 145, 187, 187, 190, 267, 275, 275], "A": [54, 54, 63, 68, 133, 134, 185, 185, 192, 270, 279, 279]}, "dispersion_cm-1": {"(ζ, 0, 0)": {"ζ = 0": [0, 0, 0, 45, 45, 145, 177, 177, 198, 253, 254, 284], "ζ = 1/8*": [11, 23, 39, 45, 52, 142, 177, 178, 198, 253, 255, 285], "ζ = 1/4*": [22, 42, 45, 61, 72, 136, 178, 181, 198, 252, 258, 287], "ζ = 3/8*": [32, 44, 54, 64, 98, 128, 178, 185, 197, 251, 263, 289], "ζ = 1/2": [37, 42, 59, 63, 116, 116, 178, 188, 196, 251, 265, 289]}, "(ζ, ζ, 0)": {"ζ = 0": [0, 0, 0, 45, 45, 145, 177, 177, 198, 253, 254, 284], "ζ = 1/8*": [23, 23, 50, 51, 56, 140, 177, 182, 197, 251, 262, 283], "ζ = 1/4": [40, 41, 56, 65, 96, 133, 179, 188, 196, 257, 271, 282], "ζ = 3/8*": [44, 46, 52, 55, 129, 140, 184, 191, 192, 264, 275, 278], "ζ = 1/2": [42, 44, 44, 48, 145, 145, 187, 187, 190, 267, 275, 275]}, "(0, 0, ζ)": {"ζ = 0": [0, 0, 0, 45, 45, 145, 177, 177, 200, 253, 253, 282], "ζ = 1/8*": [8, 8, 25, 46, 46, 141, 177, 177, 201, 253, 253, 282], "ζ = 1/4*": [19, 19, 48, 48, 50, 130, 178, 178, 203, 253, 253, 283], "ζ = 3/8*": [30, 30, 47, 47, 73, 115, 179, 179, 205, 253, 253, 283], "ζ = 1/2": [36, 36, 46, 46, 89, 102, 179, 179, 205, 253, 253, 283]}}, "density_of_states": {"bin_width_cm-1": 20, "percent_of_modes": [1, 7, 21, 5, 2, 4, 10, 0, 4, 21, 0, 0, 6, 15, 4]}, "mean_frequency_cm-1": 149, "mean_frequency_by_element_cm-1": {"Cd": 99, "Se": 151, "S": 245}, "debye_temperature_of_the_mean_frequency_K": 286, "widest_gap_cm-1": 45, "branch_groups": [{"branches": 6, "range_cm-1": [0, 145], "kinetic_energy_percent": {"Cd": 81, "Se": 14}}, {"branches": 3, "range_cm-1": [176, 205], "kinetic_energy_percent": {"Se": 71, "Cd": 28}}, {"branches": 3, "range_cm-1": [250, 289], "kinetic_energy_percent": {"S": 88, "Cd": 10}}], "zero_point_energy_meV_per_atom": 27.7, "vibrational_free_energy_meV_per_atom": {"50 K": 26, "100 K": 20, "200 K": -5, "298 K": -41, "600 K": -195, "1000 K": -459}, "vibrational_entropy_J_per_K_mol_atoms": {"50 K": 7.7, "100 K": 16.9, "200 K": 30.6, "298 K": 39.8, "600 K": 56.7, "1000 K": 69.3}, "isochoric_heat_capacity_J_per_K_mol_atoms": {"50 K": 9.9, "100 K": 16.9, "200 K": 22.1, "298 K": 23.6, "600 K": 24.6, "1000 K": 24.8}, "isochoric_specific_heat_at_298_K_J_per_g_K": 0.281, "mean_on_site_force_constant_N_per_m": {"Cd": 93, "Se": 124, "S": 122}, "rms_displacement_along_one_axis_at_298_K_Å": {"Cd": 0.146, "Se": 0.131, "S": 0.129}, "rms_displacement_along_one_axis_at_0_K_Å": {"Cd": 0.048, "Se": 0.046, "S": 0.054}, "rms_displacement_by_axis_at_298_K_Å": {"Cd": {"c": 0.147, "perpendicular to c": 0.146}, "Se": {"c": 0.13, "perpendicular to c": 0.132}, "S": {"c": 0.132, "perpendicular to c": 0.127}}}, "structure": {"cell": {"a": 4.226, "c": 5.973}, "sites": [["Cd", "2g", 0, 0.5, 0.2621], ["Se", "1a", 0, 0, 0], ["S", "1c", 0.5, 0.5, 0.5]], "relaxed_in": "r²SCAN+rVV10", "starting_structure": "a calculated one from the Open Quantum Materials Database"}, "ground_state": {"method": "r²SCAN+rVV10", "program": "dft", "energy_above_hull_meV_per_atom": 7, "magnetic_order": "none"}, "notes_on_the_results": {"notes": ["The zone's boundary is listed only where a wave doubles the cell. The softest mode there has 64% of its kinetic energy on Cd and 36% on Se, and moves the atoms mostly perpendicular to c. Cd moves furthest."]}, "run_times": {"this_property": ["r²SCAN+rVV10 single point, 7 runs (4 atoms, 256 k-points): 19 to 24 s each on 4 vCPUs (AMD EPYC), summing to 2.6 min.", "r²SCAN+rVV10 single point, 35 runs: from 9 s (8 atoms, 128 k-points) to 29 s (16 atoms, 64 k-points) on 16 vCPUs (AMD EPYC), summing to 11 min.", "r²SCAN DFPT permittivity and Born charges with their ground state (4 atoms, 216 k-points, 1,000-point k-mesh for the density and further k-points of its own for the field's response): 80 s on 4 vCPUs (AMD EPYC).", "phonopy, phonon spectrum and thermal properties from given force constants (4 atoms): 3 s on 4 vCPUs (AMD EPYC).", "phonopy, phonon density of states from given force constants (4 atoms): 2 s on 4 vCPUs (AMD EPYC).", "phonopy, phonon dispersion from given force constants (4 atoms): 2 s on 4 vCPUs (AMD EPYC).", "Together these used 3.1 vCPU-hours."]}}